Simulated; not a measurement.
{"formula": "C6H6CuN8O4", "space_group": "P2_1/c", "property": "surface energy and band edges", "of": {"face": "(0 0 1)", "termination": "N (out of ON2), with N at 0.38 Å, CH at 0.90 Å, ON (out of ON2) at 1.49 Å and N at 1.80 Å beneath it as cut"}, "method": {"name": "r²SCAN+rVV10 on a slab, with HSE06 for the band edges that are marked so", "program": "dft", "known_error": "Magnets with a gap are untested, and on ten faces of other crystals ionisation energies were on average 0.8 eV too low in r²SCAN and 0.4 eV off in HSE06, and up to 1.7 and 1.1 too low."}, "notes": ["The slab was started in the crystal's magnetic order, and no other was tried at the face.", "The band edges are the crystal's own, and leave out the face's states in the gap.", "Layers, chains or molecules can stay where the learned potential left them, with forces under the limit, so the outer atoms' moves are unsure.", "The moments are sizes, for each element's outermost atoms, however deep those lie. Each is within a sphere whose radius is about 0.4 of its atom's shortest bond, so a change in that bond at the face changes the value by that alone.", "The cut isn't flat, but goes round some atoms.", "The cut breaks 3.6 Cu–N (1.97 Å) bonds per nm², for the two new faces together.", "The slab's atoms weren't shaken in DFT, so any distortion that orders the orbitals at the face may have been missed. In our tests with a U on six faces whose ions have a choice of orbitals, shaking lowered two surface energies, by 12 and 23%.", "The slab is bare and stoichiometric. A learned potential (PET-OMat) chose its cut and starting positions, from which r²SCAN+rVV10 relaxed it, with its middle held. A reconstruction may have been missed.", "The remaining notes are on the crystal's structure and ground state.", "Without a U, the gap in r²SCAN+rVV10 of a compound with moments on an open d shell can be several times too narrow.", "r²SCAN+rVV10 can choose the wrong magnetic order, or give one to a crystal that really has none."], "caution": "Some of these results are doubtful; see the notes after them.", "values": {"surface_energy_J_per_m2": 0.49, "ionisation_energy_eV": 7.1, "electron_affinity_eV": 5.2, "ionisation_energy_hse06_eV": 8.29, "electron_affinity_hse06_eV": 4.06, "gap_at_face_eV": 0.67, "empty_surface_states_below_conduction_bottom_eV": 1.23, "tensile_surface_stress_averaged_over_directions_N_per_m": 0.0, "outer_atoms_move_out_from_slab_middle_A": {"N": -0.12}, "moment_within_spheres_of_topmost_atoms_μB": {"Cu": 0.61}, "their_moment_within_spheres_in_the_crystal_μB": {"Cu": 0.66}}, "structure": {"cell": {"a": 4.682, "b": 11.796, "c": 9.11, "beta": 101.73}, "sites": [["Cu", "2a", 0, 0, 0], ["C", "4e", 0.1835, 0.2188, 0.0435], ["C", "4e", 0.3212, 0.1718, 0.4986], ["C", "4e", 0.3282, 0.6119, 0.7704], ["O", "4e", 0.0827, 0.2154, 0.1582], ["O", "4e", 0.1822, 0.1385, 0.9498], ["N", "4e", 0.2768, 0.0108, 0.6654], ["N", "4e", 0.3237, 0.5303, 0.6709], ["N", "4e", 0.4271, 0.1001, 0.6273], ["N", "4e", 0.4294, 0.5309, 0.2868], ["H", "4e", 0.1612, 0.6752, 0.7738], ["H", "4e", 0.1579, 0.1246, 0.4194], ["H", "4e", 0.5019, 0.1917, 0.4443]], "relaxed_in": "r²SCAN+rVV10", "starting_structure": "a measured one from the Crystallography Open Database", "slab": {"atoms": 150, "thickness_A": 26.8, "surface_cell": {"a": 4.68, "b": 11.8, "gamma": 90.0}}}, "ground_state": {"method": "r²SCAN+rVV10", "program": "dft", "energy_above_hull_meV_per_atom": 303, "magnetic_order": "ferromagnetic", "kind_of_order_is_decided_in_this_method": false}, "notes_on_the_results": {"notes": ["Relaxing moves H atoms by up to 1.1 Å, so the values are of a face that has rearranged, and may no longer end as it was cut.", "The remaining notes are on the crystal's structure and ground state.", "Its volume ends 6% smaller than in the measured structure from which it began. The calculation leaves out thermal and zero-point expansion.", "The magnetic order is undecided, since the lowest states are too close to rank with confidence."]}, "run_times": {"this_property": ["The learned potential PET-OMat, first guess at the structure, which DFT may not use (50 atoms): 17 s on 4 vCPUs (Intel Xeon).", "The learned potential PET-OMat, screening and relaxations of candidate slabs, 6 runs: from 9 s (at most 96 atoms) to 30 min (at most 200 atoms, 13 faces) on 16 vCPUs, summing to 52 min.", "r²SCAN+rVV10 relaxation in a fixed cell, 8 runs (spin-polarised, cell with vacuum): from 2.8 min (100 atoms, 8 k-points, 13 steps) to 9.7 min (150 atoms, 4 k-points, 18 steps) on 16 vCPUs, summing to 51 min.", "r²SCAN+rVV10 single point, 16 runs (spin-polarised): from 14 s (50 atoms, 28 k-points) to 4.3 min (250 atoms, 9 k-points, cell with vacuum) on 16 vCPUs (AMD EPYC), summing to 24 min.", "r²SCAN+rVV10 single point with band energies, 5 runs (spin-polarised): from 10 s (50 atoms, 20 k-points, bands at 1 k-point) to 8.7 min (250 atoms, 6 k-points, bands at 12 k-points, cell with vacuum) on 16 vCPUs (AMD EPYC), summing to 26 min.", "HSE06 single point with band energies (50 atoms, 20 k-points, bands at 2 k-points, spin-polarised): 65 s on 16 vCPUs (AMD EPYC).", "HSE06 single point, 4 runs (spin-polarised, cell with vacuum): from 8.3 min (100 atoms, 8 k-points) to 19 min (150 atoms, 4 k-points) on 16 vCPUs, summing to 48 min.", "Together these used 54 vCPU-hours.", "These runs were for 4 cuts of its faces together."]}}